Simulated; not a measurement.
{"formula": "InSb", "space_group": "F-43m", "property": "the elastic constants, and the bulk, shear and Young's moduli", "method": {"name": "small strains, starting from the crystal as relaxed in BLYP", "program": "our DFT code", "run_in": "BLYP", "as_run": ["Our DFT code strained the relaxed crystal, in BLYP."], "in_general": "The cell is strained slightly along each independent direction, its atoms are relaxed, and the elastic constants are read from the stresses, in the ground state's own method and magnetic order. The moduli are Hill's means for a dense polycrystal at 0 K. They say how a perfect crystal gives at first, and nothing of when it yields or breaks. Our DFT code, VASP or ABINIT gives the forces and stresses, and our own scripts fit the constants to them. Outside our DFT code they also relax the atoms, and they correct VASP's stress for its cutoff."}, "notes": ["Our DFT code strained the relaxed crystal, in BLYP."], "structure": {"cell": {"a": 6.785}, "sites": [["In", "4a", 0, 0, 0], ["Sb", "4c", 0.25, 0.25, 0.25]], "relaxed_in": "BLYP", "starting_structure": "a measured one from the Crystallography Open Database"}, "values": {"bulk_modulus_in_GPa": 29, "shear_modulus_in_GPa": 18, "Young's_modulus_in_GPa": 45}, "notes_on_the_results": {"notes": ["Elastic constants in GPa (atoms relaxed under strains of about 2%): C₁₁ = 45.7, C₁₂ = 21.0, C₄₄ = 23.3.", "A polycrystal, by Hill's mean: bulk modulus 29.2 GPa, shear modulus 18.1 GPa, Young's modulus 45.0 GPa, Poisson's ratio 0.24."]}, "run_times": {"this_calculation": ["Our DFT code, BLYP relaxation in a fixed cell for the elastic constants, 2 runs (2 atoms, 17×17×17 k-mesh, 3 steps): 14 to 59 s each on 16 vCPUs (Intel Xeon)."]}}